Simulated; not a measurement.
{"formula": "Na2Li3TlI6", "space_group": "C2/m", "property": "electric field gradients and quadrupole couplings", "method": {"name": "r²SCAN+rVV10", "program": "dft", "known_error": "In our tests on 74 crystals, 83 quadrupole couplings of various elements lay typically 10% from the measured ones, and within 25% four times in five, though small ones can be far off."}, "notes": ["The gradients are for atoms at rest. Vzz is the tensor's principal value of largest size. A coupling is the size of eQVzz/h, for the isotope's tabulated quadrupole moment Q (Stone, IAEA, INDC(NDS)-0833, 2021). A site's number counts its element's sites in the structure's order.", "Spin–orbit coupling is left out, which can move the gradients at and beside Tl and I. In our tests it moved some heavy elements' by next to nothing, and Bi's in Bi₂Se₃ by over half.", "We haven't compared a gradient at Tl with measurement, so the known error doesn't cover it.", "The remaining notes are on the crystal's structure and ground state.", "Without spin–orbit coupling, the gap in r²SCAN+rVV10 of a halide of Tl or Pb is typically about 10% too narrow.", "With spin–orbit coupling a gap in r²SCAN+rVV10 is usually too narrow, so it needn't be nearer the real one than the gap without."], "caution": "Some of these results are doubtful; see the notes after them.", "structure": {"cell": {"a": 19.545, "b": 4.396, "c": 9.051, "beta": 104.81}, "sites": [["Na", "4i", 0.3333, 0, 0.1673], ["Li", "2a", 0, 0, 0], ["Li", "4i", 0.3326, 0, 0.6755], ["Tl", "2c", 0, 0, 0.5], ["I", "4i", 0.164, 0, 0.0896], ["I", "4i", 0.1772, 0, 0.5784], ["I", "4i", 0.4943, 0, 0.7789]], "relaxed_in": "r²SCAN+rVV10", "starting_structure": "a calculated one from the Alexandria database"}, "values": {"sites": {"Na": {"Vzz_1e21_V_per_m2": -0.174, "asymmetry": 0.54, "isotope": "23Na", "quadrupole_coupling_size_MHz": 0.437, "highest_NQR_line_MHz": 0.229}, "Li1": {"Vzz_1e21_V_per_m2": 0.033, "asymmetry": 0.52, "isotope": "7Li", "quadrupole_coupling_size_MHz": 0.032, "highest_NQR_line_MHz": 0.017}, "Li2": {"Vzz_1e21_V_per_m2": -0.025, "asymmetry": 0.08, "isotope": "7Li", "quadrupole_coupling_size_MHz": 0.025, "highest_NQR_line_MHz": 0.012}, "Tl": {"Vzz_1e21_V_per_m2": -2.79, "asymmetry": 0.89}, "I1": {"Vzz_1e21_V_per_m2": 2.26, "asymmetry": 0.45, "Vzz_axis": "at 48° to its shortest bond (to Li)", "isotope": "127I", "quadrupole_coupling_size_MHz": 37.7, "highest_NQR_line_MHz": 10.9}, "I2": {"Vzz_1e21_V_per_m2": -3.15, "asymmetry": 0.93, "Vzz_axis": "along b", "isotope": "127I", "quadrupole_coupling_size_MHz": 52.4, "highest_NQR_line_MHz": 14.0}, "I3": {"Vzz_1e21_V_per_m2": -1.34, "asymmetry": 0.77, "Vzz_axis": "at 72° to its shortest bond (to Li)", "isotope": "127I", "quadrupole_coupling_size_MHz": 22.3, "highest_NQR_line_MHz": 6.14}}}, "ground_state": {"method": "r²SCAN+rVV10", "program": "dft", "energy_above_hull_meV_per_atom": 26, "magnetic_order": "none"}, "notes_on_the_results": {"notes": ["By Löwdin's projections, I1's p orbital along the axis of Vzz holds 1.89 electrons, and the two across it 1.90 each on average; I2's p orbital along the axis of Vzz holds 1.90 electrons, and the two across it 1.85 each on average; I3's p orbital along the axis of Vzz holds 1.88 electrons, and the two across it 1.82 each on average. These counts move charge from anions to cations, so they compare only between sites with like neighbours, and to about 0.03 electron. In our tests an imbalance of under 0.2 electron followed the gradient poorly.", "Where the asymmetry is near 1, Vzz's sign and axis say little."]}, "run_times": {"this_property": ["r²SCAN+rVV10 single point with electric field gradients (12 atoms, 108 k-points): 6 s on 16 vCPUs (AMD EPYC).", "r²SCAN+rVV10 single point (12 atoms, 108 k-points): 21 s on 16 vCPUs (Intel Xeon).", "Together these used 7.2 vCPU-minutes."]}}